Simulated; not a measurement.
{"material": "amorphous SiO₂/largely crystalline HfO₂ with an oxide layer of 50% Al and 50% W", "family": "dipole layers between amorphous silica and largely crystalline hafnia", "design": {"dopant": "Al", "codopant": "W", "share": 50}, "added_cations_1e14_per_cm2": {"Al": 3.63, "W": 3.63}, "method": "Learned potentials made this structure. NEP89 quenched the two films, and PET-MAD relaxed them, and then, with every mass set to 25 u, melted the middle of the stack at 5000 K, held it at 3200 K for 4.5 ps, cooled it to 1400 K in 9 ps and then to 100 K, and relaxed it. r²SCAN at 500 eV (PAW, Γ point, dipole correction) then relaxed it for up to 12 steps, towards 0.12 eV/Å. Atoms tagged 0 stayed where the potentials put them, and those tagged 2 moved as one body. The undoped stacks' and crystalline oxides' values were calculated beforehand in the DFT code, with the same PAW files. A threshold shift is the vacuum step of a blank, which is the same stack with a layer of HfO₂, less this stack's.", "check_against_measurements": "This method missed its check: for six elements, differences between mean shifts were 0.32 V off, where 0.25 was allowed and predicting no change gives 0.44. That supports a large change's direction, and not its size. The other quantities are unchecked. Measured with Al alone, in other stacks: +40 mV for each 10¹⁴/cm² (Suarez-Segovia et al., IEEE Electron Device Letters), and +0.12 V for 0.56 nm of its oxide (Zheng et al., IEEE Transactions on Electron Devices, 2022). No measured shift was compared for W.", "limits": "There is no silicon channel, gate metal or fixed charge, and the layer was put at the interface by hand. The potentials have no explicit long-range electrostatics. PET-MAD's energies favour large dipoles more than r²SCAN's do, so it probably exaggerates differences between layers. The slab's free faces can set its gap. The melt's height is fixed by an assumed volume for each oxide, which the added thickness mostly repeats.", "note": "This is one small glass. Its step scatters from glass to glass by 0.6 to 1.2 V, depending on the layer, so only the mean of many is a prediction. A state's shares are as the DFT code divides it among the atoms, and another division would give other shares.", "zero_of_the_shifts": "The blank only adds HfO₂ to HfO₂, which should shift nothing, yet its vacuum step lies 0.26 ± 0.05 V from that of the stack with no layer, for an unknown cause. So the zero of these shifts is unsure by about that much, and those from the blank were mostly more negative than the measured ones.", "threshold_shift_of_all_cells_V": {"mean": 0.095, "standard_error": 0.073, "cells": 124, "mean_from_the_stack_with_no_layer": 0.362}, "r2SCAN": {"vacuum_step_hafnia_less_silica_eV": -0.648, "slab_gap_eV": 2.558, "highest_filled_state_shares": {"Si": 0.0, "O": 0.95, "Hf": 0.04, "W": 0.0, "Al": 0.01}, "lowest_empty_state_shares": {"Si": 0.0, "O": 0.38, "Hf": 0.06, "W": 0.57, "Al": 0.0}, "threshold_shift_V": -1.494, "largest_force_left_eV_per_angstrom": 0.063, "dopants": {"Al": {"effective_coordination_number": 4.24, "oxygen_bond_angstrom": 1.796, "share_of_its_oxygens_on_Si": 0.31, "share_of_its_oxygens_on_Hf": 0.62}, "W": {"effective_coordination_number": 4.93, "oxygen_bond_angstrom": 1.85, "share_of_its_oxygens_on_Si": 0.24, "share_of_its_oxygens_on_Hf": 0.67}}, "Si_O_Si_bridges": 43, "oxygens_on_one_Si": 10, "O_O_bonds": 0}, "structure_from_the_learned_potentials": {"cell_angstrom": [10.5, 10.5, 30.0], "elements": "Si Si O O O Si O Si Si O O Si O O Si O O O O O O Si O O Si Si Si Si O O O Si O O O O Si O Si O O O O O Si O O O Si O O Si O Si O O Si O O O Si O Si O O O O O Si O Si O Hf O Hf O O O O O O O O O Hf Hf Hf Hf O O O O O O O Hf Hf Hf O O O O O Hf Hf O O O O Hf O Hf O O O Hf O Hf Hf O Hf O O Hf O O O O Hf Hf Hf O Hf O O O O O Hf O Hf O O O O O O O W O O Al O W O O Al W O O O Al Al O W O O O O O", "tags": "11010011101110000100101101000010011000100000001101111100010111110011101111111111112121212122211211222122222122221212212212121221212111212111122211111111111111111111111111", "positions_angstrom": [[8.328, 4.681, 10.619], [6.025, 6.419, 10.413], [6.332, 1.3, 5.428], [0.78, 4.8, 12.361], [5.314, 8.679, 8.635], [4.929, 1.329, 6.282], [3.501, 1.272, 12.32], [9.278, 2.362, 12.391], [9.008, 9.192, 14.208], [9.841, 3.925, 7.155], [6.96, 5.367, 11.192], [7.208, 10.471, 12.41], [2.611, 3.232, 10.982], [1.359, 10.039, 5.674], [8.41, 9.022, 7.622], [3.289, 8.158, 5.855], [5.456, 6.79, 6.651], [0.247, 2.185, 11.732], [3.045, 9.826, 7.867], [9.927, 9.384, 7.193], [4.439, 6.109, 10.411], [8.284, 3.799, 7.617], [1.82, 0.853, 10.258], [7.903, 9.115, 13.008], [10.483, 0.13, 6.32], [1.187, 8.512, 12.75], [7.74, 1.018, 6.202], [6.879, 6.454, 7.346], [4.402, 2.863, 6.362], [0.426, 1.409, 7.19], [6.397, 10.44, 16.253], [3.821, 6.833, 6.634], [3.861, 0.31, 5.591], [8.663, 10.07, 17.488], [1.24, 2.845, 15.459], [8.003, 7.577, 7.017], [0.567, 2.962, 7.581], [3.082, 6.84, 8.112], [1.294, 2.357, 10.502], [7.867, 2.301, 7.189], [8.279, 9.181, 9.214], [9.19, 0.723, 5.448], [6.716, 6.516, 8.965], [3.444, 5.372, 6.007], [4.472, 10.071, 8.641], [1.948, 3.514, 7.007], [2.167, 9.109, 16.783], [4.139, 10.322, 10.209], [2.856, 9.693, 6.237], [1.98, 7.809, 14.037], [9.613, 3.002, 13.871], [3.295, 5.754, 9.302], [6.346, 7.891, 10.974], [7.996, 0.414, 16.332], [8.104, 3.951, 9.208], [0.556, 2.949, 9.199], [3.469, 4.04, 6.957], [2.288, 9.463, 12.042], [7.447, 10.14, 6.984], [6.052, 0.458, 13.393], [3.513, 2.914, 12.324], [10.465, 9.275, 13.446], [0.652, 5.856, 11.141], [9.654, 5.632, 10.524], [3.98, 4.497, 8.462], [5.157, 0.792, 7.815], [1.843, 5.667, 10.041], [6.718, 10.327, 10.851], [2.949, 0.196, 11.223], [7.414, 4.981, 6.921], [6.714, 9.025, 9.878], [8.474, 3.536, 11.706], [5.802, 9.58, 18.236], [1.136, 4.822, 19.794], [0.537, 1.03, 20.418], [0.87, 2.451, 18.902], [9.498, 8.039, 20.895], [4.062, 2.564, 18.914], [8.907, 8.057, 15.322], [5.887, 4.253, 17.258], [9.22, 5.579, 20.143], [9.183, 0.195, 20.349], [2.413, 9.545, 24.564], [5.942, 7.774, 21.042], [2.411, 2.86, 23.038], [3.24, 3.094, 15.694], [5.91, 8.109, 23.044], [7.723, 7.119, 20.242], [4.161, 6.706, 22.558], [1.232, 7.403, 18.708], [9.412, 9.541, 24.568], [7.661, 9.228, 22.751], [2.41, 1.484, 24.51], [9.519, 4.067, 17.14], [3.773, 4.879, 19.79], [4.163, 0.195, 24.135], [4.372, 6.77, 20.401], [5.689, 6.088, 16.108], [2.412, 6.735, 24.513], [0.661, 9.228, 22.748], [0.664, 6.707, 22.557], [5.549, 10.364, 21.019], [0.661, 3.978, 22.745], [5.911, 2.861, 23.038], [7.662, 0.194, 24.136], [2.409, 4.293, 24.565], [7.66, 6.708, 22.557], [2.477, 2.59, 20.866], [4.16, 1.457, 22.554], [7.662, 5.444, 24.137], [0.664, 1.456, 22.552], [9.412, 2.86, 23.038], [9.6, 2.684, 20.85], [5.913, 4.289, 24.567], [8.759, 0.14, 14.935], [4.161, 5.444, 24.139], [7.663, 1.456, 22.554], [5.746, 3.801, 19.279], [0.662, 5.444, 24.136], [9.412, 6.731, 24.511], [0.52, 6.742, 20.344], [4.162, 3.979, 22.75], [2.369, 0.014, 20.606], [9.412, 8.11, 23.042], [4.308, 7.982, 18.854], [4.165, 9.231, 22.747], [9.412, 1.48, 24.507], [7.352, 9.162, 19.558], [2.413, 8.111, 23.041], [2.372, 9.047, 19.06], [0.662, 0.195, 24.134], [7.718, 3.54, 18.731], [4.115, 1.051, 20.387], [8.878, 7.615, 18.439], [5.911, 9.538, 24.572], [2.459, 7.722, 20.863], [9.412, 4.291, 24.565], [7.11, 3.856, 14.941], [7.226, 0.71, 20.555], [7.738, 5.806, 16.581], [9.682, 3.864, 19.264], [5.913, 1.479, 24.505], [7.662, 3.979, 22.748], [5.909, 6.73, 24.513], [4.187, 1.477, 15.464], [8.428, 1.044, 12.344], [6.393, 7.89, 17.006], [6.222, 5.68, 19.799], [7.769, 3.852, 16.685], [6.399, 0.991, 18.783], [0.476, 5.364, 14.963], [5.738, 4.466, 13.87], [6.044, 6.179, 14.225], [2.437, 3.604, 19.198], [2.608, 3.432, 13.613], [4.474, 4.505, 15.159], [9.246, 9.378, 19.024], [2.978, 8.246, 15.509], [2.588, 3.968, 17.445], [3.709, 6.836, 16.253], [0.515, 9.931, 19.026], [5.28, 0.281, 14.908], [8.191, 7.536, 16.822], [5.932, 2.574, 20.886], [0.701, 3.933, 14.087], [7.95, 2.01, 16.545], [4.298, 9.262, 14.921], [4.948, 3.591, 12.552], [3.959, 10.398, 18.602], [0.735, 7.361, 11.733]]}, "structure_after_r2SCAN": {"cell_angstrom": [10.5, 10.5, 30.0], "elements": "Si Si O O O Si O Si Si O O Si O O Si O O O O O O Si O O Si Si Si Si O O O Si O O O O Si O Si O O O O O Si O O O Si O O Si O Si O O Si O O O Si O Si O O O O O Si O Si O Hf O Hf O O O O O O O O O Hf Hf Hf Hf O O O O O O O Hf Hf Hf O O O O O Hf Hf O O O O Hf O Hf O O O Hf O Hf Hf O Hf O O Hf O O O O Hf Hf Hf O Hf O O O O O Hf O Hf O O O O O O O W O O Al O W O O Al W O O O Al Al O W O O O O O", "tags": "11010011101110000100101101000010011000100000001101111100010111110011101111111111112121212122211211222122222122221212212212121221212111212111122211111111111111111111111111", "positions_angstrom": [[8.342, 4.665, 10.622], [6.033, 6.414, 10.417], [6.332, 1.3, 5.428], [0.806, 4.833, 12.355], [5.314, 8.679, 8.635], [4.929, 1.329, 6.282], [3.516, 1.254, 12.297], [9.35, 2.366, 12.387], [9.115, 9.067, 14.079], [9.841, 3.925, 7.155], [6.98, 5.364, 11.187], [7.334, 10.454, 12.345], [2.702, 3.191, 10.868], [1.359, 10.039, 5.674], [8.41, 9.022, 7.622], [3.289, 8.158, 5.855], [5.456, 6.79, 6.651], [0.349, 2.269, 11.758], [3.045, 9.826, 7.867], [9.927, 9.384, 7.193], [4.444, 6.105, 10.408], [8.284, 3.799, 7.617], [1.802, 0.818, 10.261], [8.02, 9.062, 12.864], [10.483, 0.13, 6.32], [1.286, 8.432, 12.661], [7.74, 1.018, 6.202], [6.879, 6.454, 7.346], [4.402, 2.863, 6.362], [0.426, 1.409, 7.19], [6.529, 10.199, 16.138], [3.821, 6.833, 6.634], [3.861, 0.31, 5.591], [8.818, 9.86, 17.362], [1.418, 2.546, 15.195], [8.003, 7.577, 7.017], [0.567, 2.962, 7.581], [3.082, 6.84, 8.112], [1.342, 2.349, 10.473], [7.867, 2.301, 7.189], [8.279, 9.181, 9.214], [9.19, 0.723, 5.448], [6.716, 6.516, 8.965], [3.444, 5.372, 6.007], [4.472, 10.071, 8.641], [1.948, 3.514, 7.007], [2.352, 8.961, 16.608], [4.161, 10.35, 10.192], [2.856, 9.693, 6.237], [2.088, 7.652, 13.886], [9.683, 2.995, 13.863], [3.302, 5.749, 9.299], [6.334, 7.893, 10.966], [8.109, 0.209, 16.24], [8.104, 3.951, 9.208], [0.556, 2.949, 9.199], [3.469, 4.04, 6.957], [2.382, 9.407, 11.995], [7.447, 10.14, 6.984], [6.213, 0.454, 13.355], [3.618, 2.89, 12.204], [10.582, 9.2, 13.363], [0.667, 5.83, 11.099], [9.663, 5.61, 10.502], [3.98, 4.497, 8.462], [5.157, 0.792, 7.815], [1.846, 5.599, 9.996], [6.745, 10.338, 10.817], [2.965, 0.183, 11.205], [7.414, 4.981, 6.921], [6.713, 9.022, 9.871], [8.495, 3.513, 11.702], [5.984, 9.323, 18.125], [1.324, 4.59, 19.614], [0.733, 0.787, 20.232], [1.075, 2.209, 18.701], [9.701, 7.796, 20.704], [4.235, 2.332, 18.709], [9.017, 7.874, 15.131], [6.062, 4.049, 17.098], [9.415, 5.336, 19.962], [9.388, -0.051, 20.188], [2.609, 9.283, 24.375], [6.134, 7.515, 20.856], [2.607, 2.598, 22.85], [3.392, 2.967, 15.531], [6.106, 7.847, 22.855], [7.917, 6.859, 20.07], [4.357, 6.444, 22.369], [1.45, 7.162, 18.512], [9.608, 9.279, 24.38], [7.857, 8.966, 22.562], [2.606, 1.222, 24.322], [9.696, 3.792, 16.946], [3.968, 4.63, 19.633], [4.359, -0.067, 23.947], [4.563, 6.523, 20.221], [5.872, 5.895, 15.946], [2.608, 6.473, 24.325], [0.857, 8.966, 22.559], [0.86, 6.445, 22.368], [5.712, 10.078, 20.763], [0.857, 3.716, 22.557], [6.107, 2.599, 22.85], [7.858, -0.068, 23.948], [2.605, 4.031, 24.376], [7.856, 6.446, 22.369], [2.659, 2.349, 20.681], [4.356, 1.195, 22.366], [7.858, 5.182, 23.948], [0.86, 1.194, 22.364], [9.608, 2.598, 22.849], [9.8, 2.439, 20.656], [6.109, 4.027, 24.379], [8.877, -0.012, 14.838], [4.357, 5.182, 23.95], [7.859, 1.194, 22.365], [5.936, 3.56, 19.108], [0.858, 5.182, 23.947], [9.608, 6.469, 24.322], [0.726, 6.503, 20.149], [4.358, 3.717, 22.561], [2.56, -0.234, 20.435], [9.608, 7.848, 22.854], [4.493, 7.741, 18.682], [4.361, 8.969, 22.558], [9.608, 1.218, 24.318], [7.57, 8.904, 19.421], [2.609, 7.849, 22.852], [2.564, 8.816, 18.883], [0.858, -0.067, 23.946], [7.91, 3.334, 18.568], [4.301, 0.814, 20.196], [9.098, 7.382, 18.255], [6.107, 9.276, 24.384], [2.651, 7.476, 20.678], [9.608, 4.029, 24.377], [7.252, 3.686, 14.77], [7.425, 0.437, 20.39], [7.939, 5.596, 16.4], [9.865, 3.626, 19.084], [6.109, 1.217, 24.317], [7.858, 3.717, 22.56], [6.105, 6.468, 24.324], [4.342, 1.352, 15.405], [8.576, 1.004, 12.257], [6.591, 7.661, 16.89], [6.403, 5.444, 19.599], [7.936, 3.65, 16.507], [6.619, 0.753, 18.617], [0.794, 5.167, 15.041], [5.911, 4.327, 13.698], [6.224, 6.037, 14.072], [2.624, 3.368, 19.02], [2.761, 3.5, 13.472], [4.664, 4.346, 14.995], [9.44, 9.124, 18.873], [3.143, 8.107, 15.321], [2.736, 3.803, 17.269], [3.918, 6.712, 16.05], [0.704, 9.692, 18.849], [5.417, 0.156, 14.833], [8.38, 7.322, 16.658], [6.119, 2.312, 20.7], [0.85, 3.82, 14.012], [8.019, 1.807, 16.405], [4.422, 9.155, 14.702], [5.09, 3.491, 12.372], [4.145, 10.174, 18.419], [0.787, 7.364, 11.585]]}, "run_times": ["melt and quench of 2 cells with the learned potential PET-MAD, 64 runs (170 atoms): 2,884 to 5,459 s each on 4 vCPUs (AMD EPYC).", "r²SCAN relaxation, 127 runs (170 atoms): 126 to 1,342 s each on 16 vCPUs (AMD EPYC, Intel Xeon).", "HSE06 single point, 4 runs (170 atoms): 478 to 1,537 s each on 16 vCPUs (AMD EPYC, Intel Xeon)."]}